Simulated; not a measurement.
{"formula": "Sr3P4", "space_group": "Fdd2", "property": "surface energy and band edges", "of": {"face": "(1 0 0)", "termination": "P, with P at 0.15 Å and 3 Sr at 1.31 Å beneath it as cut"}, "method": {"name": "r²SCAN+rVV10 on a slab, with HSE06 for the band edges that are marked so", "program": "dft", "known_error": "In our tests on ten faces, ionisation energies were on average 0.4 eV off in HSE06 and 0.8 in r²SCAN, and up to 1.1 and 1.7 too low (MgO), and seven faces' affinities 0.3 and 0.4 eV off on average, and up to 0.9 and 1.2; the surface energy is untested."}, "notes": ["The band edges are the crystal's own, and leave out the face's states in the gap.", "The cut breaks 15.8 Sr–P (3.02 to 3.19 Å) and 4.0 P–P (2.23 Å) bonds per nm², for the two new faces together.", "The slab is bare and stoichiometric. A learned potential (PET-OMat) chose its cut and starting positions, from which r²SCAN+rVV10 relaxed it, with its middle held. A reconstruction may have been missed."], "caution": "Some of these results are doubtful; see the notes after them.", "structure": {"cell": {"a": 14.26, "b": 17.33, "c": 5.833}, "sites": [["Sr", "8a", 0, 0, 0], ["Sr", "16b", 0.0022, 0.1684, 0.5048], ["P", "16b", 0.0808, 0.4988, 1.002], ["P", "16b", 0.0915, 0.1726, 0.9948]], "relaxed_in": "r²SCAN+rVV10", "starting_structure": "a measured one from the Crystallography Open Database", "slab": {"atoms": 42, "thickness_A": 21.4, "surface_cell": {"a": 5.83, "b": 9.14, "gamma": 108.6}}}, "values": {"surface_energy_J_per_m2": 0.77, "ionisation_energy_eV": 3.68, "electron_affinity_eV": 2.61, "ionisation_energy_hse06_eV": 3.86, "electron_affinity_hse06_eV": 2.37, "gap_at_face_eV": 0.62, "filled_surface_states_above_valence_top_eV": 0.45, "tensile_surface_stress_averaged_over_directions_N_per_m": -0.9, "outer_atoms_move_out_from_slab_middle_A": {"P": -1.61}}, "ground_state": {"method": "r²SCAN+rVV10", "program": "dft", "energy_above_hull_meV_per_atom": 0, "magnetic_order": "none"}, "notes_on_the_results": {"notes": ["Relaxing forms new P–P bonds of 2.22 Å in place of severed ones.", "It moves P atoms by up to 1.8 Å, so the values are of a face that has rearranged, and may no longer end as it was cut.", "The remaining notes are on the crystal's structure and ground state.", "At its size, the gap in r²SCAN+rVV10 is typically 20 to 40% too narrow, by our tests, and can be under half the real one."]}, "run_times": {"this_property": ["The learned potential PET-OMat, first guess at the structure, which DFT may not use (14 atoms): 16 s on 4 vCPUs (AMD EPYC).", "The learned potential PET-OMat, screening and relaxations of candidate slabs, 4 runs (at most 128 atoms): from 32 s (1 face) to 6.2 min (16 faces) on 16 vCPUs (AMD EPYC), summing to 10 min.", "r²SCAN+rVV10 relaxation in a fixed cell, 8 runs (cell with vacuum): from 19 s (28 atoms, 6 k-points, 6 steps) to 9.2 min (84 atoms, 14 k-points, 12 steps) on 16 vCPUs (AMD EPYC), summing to 18 min.", "r²SCAN+rVV10 single point, 16 runs: from 9 s (14 atoms, 54 k-points) to 5.3 min (84 atoms, 32 k-points, cell with vacuum) on 16 vCPUs (AMD EPYC), summing to 24 min.", "r²SCAN+rVV10 single point, 4 runs: from 21 s (14 atoms, 36 k-points) to 35 s (28 atoms, 6 k-points, cell with vacuum) on 4 vCPUs (AMD EPYC), summing to 1.9 min.", "r²SCAN+rVV10 single point with band energies, 3 runs (cell with vacuum): from 95 s (42 atoms, 12 k-points, bands at 29 k-points) to 5.5 min (84 atoms, 30 k-points, bands at 13 k-points) on 16 vCPUs (AMD EPYC), summing to 9.0 min.", "r²SCAN+rVV10 single point with band energies, 2 runs (14 atoms, bands at 1 k-point): 16 s (24 k-points) and 24 s (75 k-points) on 4 vCPUs (AMD EPYC).", "HSE06 single point with band energies (14 atoms, 75 k-points, bands at 4 k-points): 57 s on 16 vCPUs (AMD EPYC).", "HSE06 single point, 2 runs (28 atoms, 6 k-points, cell with vacuum): 4.2 to 5.9 min each on 16 vCPUs (AMD EPYC).", "HSE06 single point (56 atoms, 4 k-points, cell with vacuum): 30 min on 32 vCPUs (AMD EPYC).", "Together these used 35 vCPU-hours.", "These runs were for 6 cuts of its faces together."]}}